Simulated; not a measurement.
{"formula": "Zr5Si3", "space_group": "P6_3/mcm", "property": "sound speeds, the Debye temperature, and rough estimates of the thermal conductivity", "method": {"name": "Christoffel's equation for sound, starting from the crystal as relaxed in vdW-DF3-opt2", "program": "VASP 6.6.1", "run_in": "vdW-DF3-opt2", "by_quantity": ["Debye temperature, longitudinal speed of sound, transverse speed of sound: vdW-DF3-opt2, from the elastic constants"], "in_general": "The elastic constants, from strained cells in the ground state's own method, give the speeds and the Debye temperature. Cahill's model gives the conductivity of a glass, and Slack's formula a rough one for the crystal, with no scattering calculated and the anharmonicity guessed from Poisson's ratio. In our test on 51 measured crystals, with r²SCAN's elastic constants, Slack's was typically off by a factor of 2.6, either way. The ground state's own program gives the stresses. Our own scripts fit the elastic constants to them, and apply the published formulas."}, "values": {"longitudinal_sound_speed_of_a_polycrystal_in_km/s": 6.47, "shear_sound_speed_of_a_polycrystal_in_km/s": 3.79, "Debye_mean_of_the_sound_speeds_in_km/s": 4.2, "highest_sound_speed_in_any_direction_in_km/s": 6.69, "lowest_sound_speed_in_any_direction_in_km/s": 3.63, "acoustic_impedance_of_a_polycrystal_in_MRayl": 38.1, "Debye_temperature_from_the_elastic_constants_in_K": 468, "least_lattice_thermal_conductivity_at_300_K_by_Cahill's_model_in_W/(m_K)": 0.95, "lattice_thermal_conductivity_at_300_K_by_Slack's_formula_in_W/(m_K)": null}, "structure": {"cell": {"a": 7.969, "c": 5.54}, "sites": [["Zr", "4d", "1/3", "2/3", 0], ["Zr", "6g", 0.2529, 0, 0.25], ["Si", "6g", 0.6105, 0, 0.25]], "relaxed_in": "vdW-DF3-opt2", "starting_structure": "a measured one from the Crystallography Open Database"}, "notes_on_the_results": {"notes": ["Sound, from the elastic constants by VASP's vdW-DF3-opt2: in a polycrystal 6.47 km/s lengthwise and 3.79 in shear, from a bulk modulus of 133 GPa, a shear modulus of 84.6 GPa and a density of 5.89 g/cm³. Its acoustic impedance is 38.1 MRayl.", "The three waves' speeds in km/s are 6.69, 3.77 and 3.63 along a; 6.48, 3.63 and 3.63 along c. Over all directions they range from 3.63 to 6.69.", "Debye temperature: 468 K, from a mean speed of 4.20 km/s, which is over the single crystal's directions and weights the slowest waves most.", "Cahill's model gives 0.95 W/(m K) at 300 K for the conductivity that its lattice would have as a glass, which is roughly the least that it could have.", "In vdW-DF3-opt2 it is a metal, whose electrons carry and scatter heat, so Slack's estimate is left out."]}, "run_times": {"this_calculation": ["The learned potential PET-OMat, finite-difference Hessian to precondition DFT's relaxation, 4 runs (16 atoms): 9 to 10 s each on 4 vCPUs (Intel Xeon), summing to 39 s.", "VASP, vdW-DF3-opt2 relaxation in a fixed cell for the elastic constants, 4 runs (16 atoms, 704 k-points, 3 steps): 8.1 to 23 min each on 32 vCPUs, summing to 59 min.", "Together these used 31 vCPU-hours."]}}